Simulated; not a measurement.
{"formula": "In2Sn3F8", "space_group": "C2/c", "property": "infrared spectrum", "method": {"name": "r²SCAN+rVV10, from the harmonic vibrations at Γ and the Born charges, with the response to a field in r²SCAN", "program": "dft", "known_error": "In our tests of r²SCAN on 200 measured infrared and Raman lines of 41 crystals, half of the frequencies were within 1.6% and nine in ten within 7%, soft ones worst, but no intensity was compared with a measurement."}, "notes": ["By symmetry, the optical modes are 19Ag + 20Bg, seen in Raman spectra alone; and 18Au + 18Bu, seen in infrared spectra alone.", "Only a few kinds of bond are examined in naming a mode's motion, so it may also stretch others.", "The lines are at their harmonic, transverse frequencies. Stability away from Γ wasn't calculated. Intensities are areas, averaged over directions and for a mole of the formula as it's written. A relative one has the largest as 100, and is null where symmetry forbids the line. Brackets give the direction of the field that is absorbed. Only the main shares of the kinetic energy are given.", "The values leave out spin–orbit coupling.", "The remaining notes are on the crystal's structure and ground state.", "The gap of a halide in r²SCAN+rVV10 is typically 25 to 35% too narrow, by our tests."], "caution": "Some of these results are doubtful; see the notes after them.", "values": {"infrared_active_lines": 36, "strongest_line_cm-1": 158, "its_intensity_km_per_mol": 818, "total_intensity_km_per_mol": 4251, "highest_polar_longitudinal_frequency_cm-1": 479, "lines": [{"frequency_cm-1": 20, "symmetry": "Bu (⊥ b)", "relative_intensity": 2, "raman_active": false, "kinetic_energy": "F 53%, In 36%"}, {"frequency_cm-1": 23, "symmetry": "Bg", "relative_intensity": null, "raman_active": true, "kinetic_energy": "In 48%, F 35%, Sn 17%"}, {"frequency_cm-1": 23, "symmetry": "Ag", "relative_intensity": null, "raman_active": true, "kinetic_energy": "In 55%, Sn 27%, F 18%"}, {"frequency_cm-1": 30, "symmetry": "Au (∥ b)", "relative_intensity": 2, "raman_active": false, "kinetic_energy": "F 41%, In 41%, Sn 17%"}, {"frequency_cm-1": 32, "symmetry": "Bg", "relative_intensity": null, "raman_active": true, "kinetic_energy": "In 65%, Sn 23%"}, {"frequency_cm-1": 35, "symmetry": "Bg", "relative_intensity": null, "raman_active": true, "kinetic_energy": "In 56%, Sn 23%, F 21%"}, {"frequency_cm-1": 36, "symmetry": "Bu (⊥ b)", "relative_intensity": 0, "raman_active": false, "kinetic_energy": "In 35%, F 33%, Sn 32%"}, {"frequency_cm-1": 37, "symmetry": "Ag", "relative_intensity": null, "raman_active": true, "kinetic_energy": "In 65%, F 29%"}, {"frequency_cm-1": 39, "symmetry": "Au (∥ b)", "relative_intensity": 1, "raman_active": false, "kinetic_energy": "Sn 49%, In 26%, F 24%"}, {"frequency_cm-1": 45, "symmetry": "Au (∥ b)", "relative_intensity": 6, "raman_active": false, "kinetic_energy": "In 43%, F 33%, Sn 24%"}, {"frequency_cm-1": 46, "symmetry": "Bu (⊥ b)", "relative_intensity": 0, "raman_active": false, "kinetic_energy": "Sn 40%, F 36%, In 24%"}, {"frequency_cm-1": 50, "symmetry": "Au (∥ b)", "relative_intensity": 0, "raman_active": false, "kinetic_energy": "F 49%, In 33%, Sn 18%"}, {"frequency_cm-1": 52, "symmetry": "Ag", "relative_intensity": null, "raman_active": true, "kinetic_energy": "F 42%, In 32%, Sn 26%"}, {"frequency_cm-1": 52, "symmetry": "Bg", "relative_intensity": null, "raman_active": true, "kinetic_energy": "Sn 75%, F 23%"}, {"frequency_cm-1": 53, "symmetry": "Bu (⊥ b)", "relative_intensity": 2, "raman_active": false, "kinetic_energy": "Sn 64%, F 19%, In 17%"}, {"frequency_cm-1": 57, "symmetry": "Ag", "relative_intensity": null, "raman_active": true, "kinetic_energy": "In 46%, F 31%, Sn 23%"}, {"frequency_cm-1": 60, "symmetry": "Au (∥ b)", "relative_intensity": 7, "raman_active": false, "kinetic_energy": "In 43%, F 39%, Sn 17%"}, {"frequency_cm-1": 64, "symmetry": "Ag", "relative_intensity": null, "raman_active": true, "kinetic_energy": "Sn 61%, F 31%"}, {"frequency_cm-1": 68, "symmetry": "Bg", "relative_intensity": null, "raman_active": true, "kinetic_energy": "Sn 45%, F 40%, In 15%"}, {"frequency_cm-1": 68, "symmetry": "Bu (⊥ b)", "relative_intensity": 4, "raman_active": false, "kinetic_energy": "Sn 39%, F 37%, In 25%"}, {"frequency_cm-1": 79, "symmetry": "Bg", "relative_intensity": null, "raman_active": true, "kinetic_energy": "Sn 49%, F 43%"}, {"frequency_cm-1": 80, "symmetry": "Au (∥ b)", "relative_intensity": 2, "raman_active": false, "kinetic_energy": "Sn 60%, F 37%"}, {"frequency_cm-1": 82, "symmetry": "Bu (⊥ b)", "relative_intensity": 7, "raman_active": false, "kinetic_energy": "F 58%, In 40%"}, {"frequency_cm-1": 85, "symmetry": "Ag", "relative_intensity": null, "raman_active": true, "kinetic_energy": "In 54%, F 36%"}, {"frequency_cm-1": 88, "symmetry": "Au (∥ b)", "relative_intensity": 4, "raman_active": false, "kinetic_energy": "In 38%, F 34%, Sn 28%"}, {"frequency_cm-1": 89, "symmetry": "Bg", "relative_intensity": null, "raman_active": true, "kinetic_energy": "F 53%, In 30%, Sn 17%"}, {"frequency_cm-1": 94, "symmetry": "Ag", "relative_intensity": null, "raman_active": true, "kinetic_energy": "F 41%, Sn 40%, In 19%"}, {"frequency_cm-1": 97, "symmetry": "Bu (⊥ b)", "relative_intensity": 0, "raman_active": false, "kinetic_energy": "F 49%, Sn 39%"}, {"frequency_cm-1": 99, "symmetry": "Au (∥ b)", "relative_intensity": 4, "raman_active": false, "kinetic_energy": "F 51%, In 25%, Sn 24%"}, {"frequency_cm-1": 99, "symmetry": "Bg", "relative_intensity": null, "raman_active": true, "kinetic_energy": "F 62%, Sn 28%"}, {"frequency_cm-1": 107, "symmetry": "Ag", "relative_intensity": null, "raman_active": true, "kinetic_energy": "Sn 49%, F 45%"}, {"frequency_cm-1": 113, "symmetry": "Bg", "relative_intensity": null, "raman_active": true, "kinetic_energy": "Sn 50%, F 38%"}, {"frequency_cm-1": 128, "symmetry": "Bu (⊥ b)", "relative_intensity": 8, "raman_active": false, "kinetic_energy": "Sn 54%, F 28%, In 19%"}, {"frequency_cm-1": 130, "symmetry": "Bg", "relative_intensity": null, "raman_active": true, "kinetic_energy": "F 47%, In 36%, Sn 17%"}, {"frequency_cm-1": 143, "symmetry": "Ag", "relative_intensity": null, "raman_active": true, "kinetic_energy": "F 84%"}, {"frequency_cm-1": 149, "symmetry": "Bu (⊥ b)", "relative_intensity": 17, "raman_active": false, "kinetic_energy": "F 61%, Sn 23%, In 16%"}, {"frequency_cm-1": 155, "symmetry": "Au (∥ b)", "relative_intensity": 34, "raman_active": false, "kinetic_energy": "F 74%, Sn 21%"}, {"frequency_cm-1": 158, "symmetry": "Bu (⊥ b)", "relative_intensity": 100, "raman_active": false, "kinetic_energy": "F 77%", "motion": "stretches Sn–F"}, {"frequency_cm-1": 163, "symmetry": "Bg", "relative_intensity": null, "raman_active": true, "kinetic_energy": "F 67%, Sn 28%"}, {"frequency_cm-1": 163, "symmetry": "Ag", "relative_intensity": null, "raman_active": true, "kinetic_energy": "F 55%, Sn 44%"}, {"frequency_cm-1": 174, "symmetry": "Ag", "relative_intensity": null, "raman_active": true, "kinetic_energy": "F 68%, Sn 30%"}, {"frequency_cm-1": 174, "symmetry": "Bg", "relative_intensity": null, "raman_active": true, "kinetic_energy": "Sn 51%, F 42%"}, {"frequency_cm-1": 199, "symmetry": "Au (∥ b)", "relative_intensity": 11, "raman_active": false, "kinetic_energy": "F 85%"}, {"frequency_cm-1": 202, "symmetry": "Bu (⊥ b)", "relative_intensity": 4, "raman_active": false, "kinetic_energy": "F 81%, Sn 16%"}, {"frequency_cm-1": 205, "symmetry": "Bg", "relative_intensity": null, "raman_active": true, "kinetic_energy": "F 71%, Sn 26%"}, {"frequency_cm-1": 211, "symmetry": "Ag", "relative_intensity": null, "raman_active": true, "kinetic_energy": "F 74%, Sn 21%"}, {"frequency_cm-1": 212, "symmetry": "Au (∥ b)", "relative_intensity": 5, "raman_active": false, "kinetic_energy": "F 93%"}, {"frequency_cm-1": 233, "symmetry": "Au (∥ b)", "relative_intensity": 3, "raman_active": false, "kinetic_energy": "F 69%, Sn 27%"}, {"frequency_cm-1": 243, "symmetry": "Ag", "relative_intensity": null, "raman_active": true, "kinetic_energy": "F 89%"}, {"frequency_cm-1": 246, "symmetry": "Bu (⊥ b)", "relative_intensity": 1, "raman_active": false, "kinetic_energy": "F 95%"}, {"frequency_cm-1": 246, "symmetry": "Bg", "relative_intensity": null, "raman_active": true, "kinetic_energy": "F 92%", "motion": "stretches Sn–F"}, {"frequency_cm-1": 255, "symmetry": "Bu (⊥ b)", "relative_intensity": 45, "raman_active": false, "kinetic_energy": "F 77%, Sn 23%"}, {"frequency_cm-1": 255, "symmetry": "Ag", "relative_intensity": null, "raman_active": true, "kinetic_energy": "F 95%"}, {"frequency_cm-1": 256, "symmetry": "Au (∥ b)", "relative_intensity": 10, "raman_active": false, "kinetic_energy": "F 95%"}, {"frequency_cm-1": 282, "symmetry": "Bg", "relative_intensity": null, "raman_active": true, "kinetic_energy": "F 97%"}, {"frequency_cm-1": 290, "symmetry": "Bu (⊥ b)", "relative_intensity": 29, "raman_active": false, "kinetic_energy": "F 96%"}, {"frequency_cm-1": 294, "symmetry": "Au (∥ b)", "relative_intensity": 1, "raman_active": false, "kinetic_energy": "F 95%"}, {"frequency_cm-1": 305, "symmetry": "Ag", "relative_intensity": null, "raman_active": true, "kinetic_energy": "F 98%"}, {"frequency_cm-1": 310, "symmetry": "Bg", "relative_intensity": null, "raman_active": true, "kinetic_energy": "F 96%"}, {"frequency_cm-1": 322, "symmetry": "Bu (⊥ b)", "relative_intensity": 17, "raman_active": false, "kinetic_energy": "F 97%", "motion": "stretches Sn–F"}, {"frequency_cm-1": 334, "symmetry": "Au (∥ b)", "relative_intensity": 5, "raman_active": false, "kinetic_energy": "F 97%", "motion": "stretches Sn–F"}, {"frequency_cm-1": 337, "symmetry": "Bg", "relative_intensity": null, "raman_active": true, "kinetic_energy": "F 97%", "motion": "stretches Sn–F"}, {"frequency_cm-1": 338, "symmetry": "Ag", "relative_intensity": null, "raman_active": true, "kinetic_energy": "F 96%", "motion": "stretches Sn–F"}, {"frequency_cm-1": 378, "symmetry": "Bu (⊥ b)", "relative_intensity": 52, "raman_active": false, "kinetic_energy": "F 89%", "motion": "stretches Sn–F"}, {"frequency_cm-1": 384, "symmetry": "Au (∥ b)", "relative_intensity": 1, "raman_active": false, "kinetic_energy": "F 88%", "motion": "stretches Sn–F"}, {"frequency_cm-1": 386, "symmetry": "Bu (⊥ b)", "relative_intensity": 19, "raman_active": false, "kinetic_energy": "F 86%", "motion": "stretches Sn–F"}, {"frequency_cm-1": 386, "symmetry": "Bg", "relative_intensity": null, "raman_active": true, "kinetic_energy": "F 88%", "motion": "stretches Sn–F"}, {"frequency_cm-1": 387, "symmetry": "Ag", "relative_intensity": null, "raman_active": true, "kinetic_energy": "F 90%", "motion": "stretches Sn–F"}, {"frequency_cm-1": 390, "symmetry": "Bg", "relative_intensity": null, "raman_active": true, "kinetic_energy": "F 89%", "motion": "stretches Sn–F"}, {"frequency_cm-1": 404, "symmetry": "Au (∥ b)", "relative_intensity": 57, "raman_active": false, "kinetic_energy": "F 88%", "motion": "stretches Sn–F"}, {"frequency_cm-1": 407, "symmetry": "Ag", "relative_intensity": null, "raman_active": true, "kinetic_energy": "F 89%", "motion": "stretches Sn–F"}, {"frequency_cm-1": 432, "symmetry": "Bu (⊥ b)", "relative_intensity": 55, "raman_active": false, "kinetic_energy": "F 87%", "motion": "stretches Sn–F"}, {"frequency_cm-1": 433, "symmetry": "Bg", "relative_intensity": null, "raman_active": true, "kinetic_energy": "F 86%", "motion": "stretches Sn–F"}, {"frequency_cm-1": 435, "symmetry": "Ag", "relative_intensity": null, "raman_active": true, "kinetic_energy": "F 88%", "motion": "stretches Sn–F"}, {"frequency_cm-1": 466, "symmetry": "Au (∥ b)", "relative_intensity": 1, "raman_active": false, "kinetic_energy": "F 87%", "motion": "stretches Sn–F"}]}, "structure": {"cell": {"a": 12.063, "b": 7.823, "c": 12.432, "beta": 103.98}, "sites": [["In", "8f", 0.2716, 0.1696, 0.3565], ["Sn", "4e", 0, 0.9228, 0.25], ["Sn", "8f", 0.1179, 0.2128, 0.0393], ["F", "8f", 0.0862, 0.0983, 0.3657], ["F", "8f", 0.1359, 0.0365, 0.1777], ["F", "8f", 0.2014, 0.3572, 0.1729], ["F", "8f", 0.227, 0.4027, 0.9614]], "relaxed_in": "r²SCAN+rVV10", "starting_structure": "a calculated one from the Alexandria database"}, "ground_state": {"method": "r²SCAN+rVV10", "program": "dft", "energy_above_hull_meV_per_atom": 110, "magnetic_order": "none"}, "notes_on_the_results": {"notes": ["The Born charges, as means over directions and each element's atoms, are 1.81 for In, 2.76 for Sn and −1.49 for F. A line's dipole needn't follow from the mean Born charges, since their principal values run from 1.13 to 2.53 for In, from 1.94 to 3.42 for Sn and from −2.73 to −0.37 for F.", "The polar mode at 20 cm⁻¹ is so soft that a small error in the forces would move it far.", "The lowest vibration at Γ, at 20 cm⁻¹, is too near zero to tell whether the crystal would distort.", "The remaining notes are on the crystal's structure and ground state.", "The crystal's relaxation moved far from the starting structure.", "The crystal's strongest bonds, judged by their lengths, formed chains before its relaxation, and now form a three-dimensional network.", "Started from a learned potential's guess instead, DFT relaxes the crystal into another form, with space group C2/c and 19.93 Å³ per atom, which is 18 meV per atom lower, and which the energy above the hull doesn't count."]}, "run_times": {"this_property": ["r²SCAN+rVV10 finite-difference Γ-point phonons with their ground state (26 atoms, 18 k-points): 4.0 min on 16 vCPUs (Intel Xeon).", "r²SCAN DFPT permittivity and Born charges with their ground state (26 atoms, 18 k-points, further k-points of its own for the field's response): 39 s on 16 vCPUs (AMD EPYC).", "Together these used 74 vCPU-minutes."]}}